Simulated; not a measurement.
{"formula": "Nb2O5", "space_group": "C2/c", "property": "a dopant's or impurity's charge states, levels and formation energy", "of": {"defect": "Ca on Nb's site"}, "series": ["Guests on Nb's site in Nb2O5 (C2/c)", "Ca on Nb's site in different crystals"], "results": {"r²SCAN": {"method": {"name": "r²SCAN supercell at one k-point, searched from several starting structures in PBEsol, corrected for its size, and set against HSE06's band edges, with the energies of the states that are stable or nearly so from a larger supercell of 168 atoms", "program": "VASP 6.6.1 for the supercells and the alignment of the band edges, and our DFT code for the host's permittivities, gap in HSE06 and competing phases, with our own scripts for the search, the relaxations and the size correction", "known_error": "As it's run here, against 16 measured levels of s and p elements on a site (12 in Si or Ge), this method was 0.09 eV off on average, or 7% of the gap (34% at worst), where guessing mid-gap is 31% off. That passed our mark. It gave no value for 2 more. The tests of the method as it's run here weren't blind: the calculation, and our rules for which values count, were refined after results on those cases had been seen, though nothing was fitted to them. Formation energies were checked only for 8 interstitial 3d metals in Si, and were 0.43 eV (16%) from measured ones on average, and mostly too low.", "formation_energies": "They are VASP's, all raised by 0.15 eV, which is our DFT code's difference from it on single points at a charge of −3, each with its own elements. That is because VASP's PAW files here are lighter. At a charge of −1 the shifted energy still lies about 0.18 eV below our DFT code's."}, "values": {"host_band_gap_in_HSE06_eV": 4.06, "stable_charges": [-1, -3], "further_charges_may_be_stable": true, "transition_levels": [{"charges": "-1/-3", "above_valence_band_eV": 1.46, "below_conduction_band_eV": 2.6}], "formation_energy_with_fermi_level_at_valence_band_top_eV": {"-1": 6.96, "-3": 9.88}, "formation_energy_with_fermi_level_in_mid_gap_eV": 3.78, "growth_for_these_energies": {"favours_the_defect": "most", "chemical_potentials_from_elements_at_0_K_eV": {"Ca": -6.8, "Nb": -7.36}, "in_equilibrium_with": ["O₂ gas at 1000 K and 1 bar", "solid CaNb₂O₆ from the Materials Project"]}}, "bader_charges": {"method": "Bader's partition of r²SCAN's density in our DFT code, on VASP's structures and spins, in units of e. They are usually much smaller than formal charges.", "by_the_cell's_charge": {"−1": {"guest": 1.61, "atom_that_it_replaces": 2.88, "nearest_neighbours": [{"element": "O", "count": 6, "mean_charge": -1.06, "in_the_perfect_crystal": -1.17}]}, "−3": {"guest": 1.6, "atom_that_it_replaces": 2.88, "nearest_neighbours": [{"element": "O", "count": 6, "mean_charge": -1.14, "in_the_perfect_crystal": -1.17}]}}}, "second_code": {"method": "Our DFT code repeated the stable states in r²SCAN as single points on VASP's structures and spins, with its own PAW files and its own energies of the elements. It then searched each for a lower electronic state, with the spin free and the atoms held. The structures, the band edges, any change in a larger supercell and any hydrogen-like estimate are taken from the first calculation, so those aren't checked.", "levels_above_valence_band": {"(−1/−3)": {"VASP_eV": 1.46, "dft_eV": 1.37, "difference_as_percent_of_the_gap": -2.2}}, "formation_energy_from_the_elements_in_mid_gap": {"VASP_eV": 4.2, "dft_eV": 4.35, "difference_as_percent": 3.6}, "search_by_charge": {"−1": "It found no state more than 0.05 eV lower.", "−3": "It found no state more than 0.05 eV lower."}}}, "HSE06": {"method": {"name": "HSE06 supercell at one k-point, with the atoms relaxed from where r²SCAN left them after a search in PBEsol, and corrected for its size, with r²SCAN's changes of energy in a larger supercell of 168 atoms", "program": "Our DFT code, after the semilocal runs in VASP 6.6.1, with our own scripts for the search, the relaxations and the size correction", "known_error": "As it's run here, against 18 measured levels of s and p elements on a site (13 in Si or Ge), this method was 0.08 eV off on average, or 9% of the gap (36% at worst), and mostly too high, where guessing mid-gap is 32% off. That passed our mark. The tests of the method as it's run here weren't blind: the calculation, and our rules for which values count, were refined after results on those cases had been seen, though nothing was fitted to them."}, "values": {"host_band_gap_eV": 4.08, "stable_charges": null, "transition_levels": [{"charges": "0/-1", "above_valence_band_eV": null, "below_conduction_band_eV": null}, {"charges": "-1/-3", "above_valence_band_eV": 1.44, "below_conduction_band_eV": 2.64}]}}, "DD-RSH-CAM": {"method": {"name": "DD-RSH-CAM supercell at one k-point, with the atoms relaxed from where r²SCAN left them after a search in PBEsol, and corrected for its size, with r²SCAN's changes of energy in a larger supercell of 168 atoms", "program": "Our DFT code, after the semilocal runs in VASP 6.6.1, with our own scripts for the search, the relaxations and the size correction", "known_error": "As it's run here, against 16 measured levels of s and p elements on a site (13 in Si or Ge), this method was 0.10 eV off on average, or 10% of the gap (42% at worst), and mostly too high, where guessing mid-gap is 31% off. That passed our mark. It gave no value for 2 more. The tests of the method as it's run here weren't blind: the calculation, and our rules for which values count, were refined after results on those cases had been seen, though nothing was fitted to them."}, "values": {"host_band_gap_eV": 4.82, "stable_charges": null, "transition_levels": [{"charges": "0/-1", "above_valence_band_eV": null, "below_conduction_band_eV": null}, {"charges": "-1/-2", "above_valence_band_eV": 1.82, "below_conduction_band_eV": 3.0}, {"charges": "-2/-3", "above_valence_band_eV": 2.16, "below_conduction_band_eV": 2.66}], "capture_of_a_carrier": {"charge_before": -2, "captures": "electron", "zero_phonon_line_eV": 2.66, "relaxation_energy_eV": 2.02, "mean_phonon_energy_meV": 58, "huang_rhys_factor": 34.8, "classical_barrier_to_nonradiative_capture_eV": 0.05, "emission_peak_if_radiative_eV": null, "emission_width_at_300_K_eV": null}}}}, "formation_energy_from_the_elements_in_mid_gap": {"about": "The guest comes from its element at 0 K, and any atom that it replaces returns to its own, so no compound limits their chemical potentials. The Fermi level is in the middle of HSE06's gap, and each method has its own lowest charge there. The elements have r²SCAN's structures and magnetic orders in each method, but for weak moments and moves worth under 0.05 eV, and any change that r²SCAN found in a larger supercell is added in each. Unless it's noted otherwise, the r²SCAN and rev-vdW-DF2 values are VASP's, shifted by our DFT code's difference from it on single points in r²SCAN. The HSE06 value comes from the same code and supercells as its levels, with no dispersion forces. The rev-vdW-DF2 value comes from single points in VASP on r²SCAN's structures and spins, at each charge within 0.5 eV of the lowest in r²SCAN. HSE06's and rev-vdW-DF2's formation energies haven't been checked against measurements.", "r²SCAN": {"program": "VASP, shifted towards our DFT code", "charge": -3, "energy_eV": 4.35}, "HSE06": {"no_value": "It isn't settled in this method."}, "rev-vdW-DF2": {"program": "VASP, shifted towards our DFT code", "charge": -3, "energy_eV": 3.84}, "agreement": {"on_the_sign": "they agree", "spread_eV": 0.51, "spread_as_percent_of_the_mean_size": 12}}, "explaining_quantities": {"about": "These are for the first supercell, and the charges that came out stable, except those whose energy is only an estimate. Each functional relaxes from the last one's structure, and stops once it's predicted to gain under 8 meV more (16 in r²SCAN, after its first step), so distances may be a few hundredths of an Å off its own minimum, or still the last one's. One k-point can split bonds that should be equal, by as much as 6% for a soft centre in a narrow gap, and so a splitting of that size doesn't show a real distortion. A guest's move off its site may be false too. Orbitals are Kohn–Sham ones at the supercell's one k-point, which misses the band edges, and count from that functional's own valence-band top with no correction for the cell's charge, so they aren't transition levels. The nearest atoms needn't all be bonded.", "host_band_edges_on_r²SCAN's_structure_with_the_mean_potentials_aligned": {"r²SCAN": {"valence_band_top_eV": 0.0, "conduction_band_bottom_eV": 3.01}, "HSE06": {"valence_band_top_eV": -0.7, "conduction_band_bottom_eV": 3.36}}, "host_static_permittivity_in_r²SCAN_principal_values": [17.1, 30.3, 58.0], "r²SCAN": {"moments_and_shares": "within VASP's atomic spheres", "nearest_atoms_of_the_replaced_atom_Å": {"O": [1.82, 1.93, 1.96, 2.06, 2.13, 2.23]}, "by_charge": {"-1": {"nearest_atoms_Å": {"O": [2.19, 2.23, 2.24, 2.28, 2.34]}, "guest_off_its_site_Å": 0.05, "largest_move_of_a_host_atom_Å": 0.78, "the_cell's_moment_μB": 0, "highest_filled_orbital": {"eV": 0.67, "percent_on_the_guest": 1}, "lowest_empty_orbital": {"eV": 3.06, "percent_on_the_guest": 0}}, "-3": {"nearest_atoms_Å": {"O": [2.16, 2.18, 2.22, 2.22, 2.31, 2.33]}, "guest_off_its_site_Å": 0.09, "largest_move_of_a_host_atom_Å": 0.35, "the_cell's_moment_μB": 0, "highest_filled_orbital": {"eV": 0.01, "percent_on_the_guest": 0}, "lowest_empty_orbital": {"eV": 3.09, "percent_on_the_guest": 0}}}}, "HSE06": {"moments_and_shares": "Hirshfeld's and Voronoi's, in our DFT code", "nearest_atoms_of_the_replaced_atom_Å": {"O": [1.78, 1.91, 1.94, 2.07, 2.12]}, "by_charge": {"-1": {"is_settled": false, "nearest_atoms_Å": {"O": [2.24, 2.24, 2.26, 2.32, 2.34]}, "guest_off_its_site_Å": 0.06, "largest_move_of_a_host_atom_Å": 0.82, "the_cell's_moment_μB": 0, "highest_filled_orbital": {"eV": 0.69, "percent_on_the_guest": 1}, "lowest_empty_orbital": {"eV": 4.25, "percent_on_the_guest": 0}}, "-3": {"is_settled": false, "nearest_atoms_Å": {"O": [2.16, 2.19, 2.24, 2.24, 2.33, 2.35]}, "guest_off_its_site_Å": 0.1, "largest_move_of_a_host_atom_Å": 0.38, "the_cell's_moment_μB": 0, "highest_filled_orbital": {"eV": -0.06, "percent_on_the_guest": 0}, "lowest_empty_orbital": {"eV": 4.25, "percent_on_the_guest": 0}}}}, "DD-RSH-CAM": {"moments_and_shares": "Hirshfeld's and Voronoi's, in our DFT code", "nearest_atoms_of_the_replaced_atom_Å": {"O": [1.77, 1.9, 1.94, 2.06, 2.12]}, "by_charge": {"-1": {"is_settled": false, "nearest_atoms_Å": {"O": [2.2, 2.24, 2.25, 2.25, 2.34, 2.34]}, "guest_off_its_site_Å": 0.07, "largest_move_of_a_host_atom_Å": 0.89, "the_cell's_moment_μB": 0, "highest_filled_orbital": {"eV": 0.76, "percent_on_the_guest": 1}, "lowest_empty_orbital": {"eV": 5.02, "percent_on_the_guest": 0}}, "-2": {"is_settled": false, "nearest_atoms_Å": {"O": [2.18, 2.2, 2.24, 2.24, 2.28, 2.36]}, "guest_off_its_site_Å": 0.17, "largest_move_of_a_host_atom_Å": 0.39, "the_cell's_moment_μB": 1, "moment_on_the_guest_μB": 0.01, "highest_filled_orbital": {"eV": -0.15, "percent_on_the_guest": 0}, "lowest_empty_orbital": {"eV": 4.26, "percent_on_the_guest": 2}}, "-3": {"is_settled": false, "nearest_atoms_Å": {"O": [2.16, 2.19, 2.24, 2.25, 2.32, 2.36]}, "guest_off_its_site_Å": 0.1, "largest_move_of_a_host_atom_Å": 0.39, "the_cell's_moment_μB": 0, "highest_filled_orbital": {"eV": -0.09, "percent_on_the_guest": 0}, "lowest_empty_orbital": {"eV": 5.02, "percent_on_the_guest": 0}}}}}, "structure": {"host": {"relaxed_in": "r²SCAN", "relaxed_by": "our DFT code", "cell": {"a": 12.795, "b": 4.893, "c": 5.577, "beta": 104.55}, "sites": [["Nb", "8f", 0.1403, 0.2423, 0.2512], ["O", "4e", 0, 0.1056, 0.25], ["O", "8f", 0.1099, 0.4453, 0.9734], ["O", "8f", 0.2055, 0.07, 0.6279]], "starting_structure": "a measured one from the Crystallography Open Database"}, "defect_in_r²SCAN": {"supercell_vectors_Å": [[6.397, -7.339, 0.03], [-7.823, -2.446, 5.362], [-4.971, -7.339, -5.421]], "the_16_nearest_atoms_from_the_guest_by_charge_Å": {"-1": [["O", -1.99, -0.93, -0.03], ["O", 1.15, -1.69, -0.84], ["O", -0.82, 1.73, 1.15], ["O", -0.75, 1.25, -1.7], ["O", 1.91, 0.99, 0.77], ["O", 0.3, -0.81, 2.17], ["O", -2.12, 1.58, -1.41], ["O", -1.06, -1.57, -2.76], ["O", 2.25, 1.51, -1.97], ["Nb", 2.08, 0.13, 2.7], ["O", 2.81, -1.42, 1.53], ["O", 0.96, 3.35, -0.68], ["Nb", -3.56, -0.1, -0.06], ["O", -0.72, -3.32, 1.1], ["Nb", -0.73, -2.34, 2.65], ["Nb", 0.69, -2.34, -2.71]], "-3": [["O", -0.01, 1.03, -1.9], ["O", -1.97, -0.94, -0.07], ["O", 1.2, -1.67, -0.83], ["O", -0.78, 1.75, 1.12], ["O", 1.96, 1.0, 0.71], ["O", 0.37, -0.79, 2.16], ["O", -1.01, -1.59, -2.75], ["O", -2.76, 1.56, -1.22], ["Nb", 2.13, 0.14, 2.68], ["Nb", -3.48, 0.01, -0.08], ["O", -0.64, -3.28, 1.1], ["O", 2.87, -1.41, 1.5], ["Nb", -0.64, -2.34, 2.66], ["O", 1.07, 3.38, -0.71], ["Nb", 0.78, -2.3, -2.7], ["Nb", 2.84, -2.39, -0.04]]}}}, "notes": {"on all the methods": ["Charges from −1 to −3 were calculated, in a supercell of 70 atoms whose images lie 9.7 Å apart. There, at one mean-value k-point, away from Γ, VASP relaxed 61 defect structures with PBEsol, and then, with r²SCAN, the best at each charge that the defect held. A relaxation stops, often at its first step in the second functional, once it is predicted to gain under 4 meV more in the first or 8 meV in the second (16 after its first step), and that gain is counted. One that runs out of steps may have up to 50 meV left. The size correction (after Kumagai and Oba) uses a static permittivity of 17 to 58 by axis. Of the structures in PBEsol, 16 began from random distortions, at charges of −1 and −3, and eleven of these came to no usable end. Where PBEsol left other forms near the best there, the lowest few were relaxed in r²SCAN too. Last, at −1, 16 in PBEsol began with two of the host's O atoms joined, which led to a lower state at a charge of −1. That stage, with its finds carried to nearby charges, lowered the first supercell's own state by 0.35 eV at −1.", "This Ca has no valence electron left to give once the defect's charge is −3, so at −1 the further holes are on the host's atoms.", "Only the nearest neighbours are listed, so longer bonds may be left out.", "Every value leaves out spin–orbit coupling, which in r²SCAN hardly changes the host's gap.", "The host was relaxed with its symmetry kept. On a coarser k-mesh that both codes took, VASP's gap with the supercell's PAW files differs from our DFT code's in HSE06 by −0.085 eV (−2.1%), and in DD-RSH-CAM by −0.088 eV (−1.8%). The conduction-band bottom is set by our DFT code's gap, so depths below it from VASP's cells would change by as much against VASP's own.", "DD-RSH-CAM's share of exact exchange comes from the electronic permittivity in r²SCAN, and wasn't made self-consistent. Fitted to the screening in the random-phase approximation on r²SCAN's bands, its inverse range is 1.41 Å⁻¹.", "The search can still miss a lower structure. In 91 settled defects of a random sample, twelve further random starting structures at each charge that they held lowered the least energy at some Fermi level by over 0.1 eV in 11, in r²SCAN's first supercell. The median of those falls was 0.4 eV (17% of the gap), and the largest 1.9 eV. Counting unstable charges too, 27 of 424 states fell by over 0.1 eV. This record's values include no such further random structures.", "At a charge of −1, the search's last stage replaced its earlier state, for a gain of under 0.5 eV. That earlier state could still be the lower in a larger supercell or a hybrid.", "To scale any error here, 0.1 eV is 2.5% of this crystal's gap in HSE06. The tests and other runs of ours that the methods' notes cite mostly used earlier builds of the programs."], "on r²SCAN": ["Aligned by the mean electrostatic potential, HSE06's valence-band top lies 0.70 eV below r²SCAN's, and its conduction-band bottom 0.35 eV above r²SCAN's, whose gap is 3.01 eV with the supercell's settings. Unless it is said below, a deep level stays put while those edges move, so its depth changes by that edge's shift.", "With r²SCAN, VASP also relaxed the states that are stable or nearly so in a larger supercell, of 168 atoms whose images lie 12.8 Å apart, and corrected them likewise. That changed their energies by +0.08 eV at −1, +0.06 eV at −2 with the hole trapped and +0.15 eV at −3. The results include those changes, while the structures and the relaxation that follows a capture are the first cell's. Any other charge takes the change of the nearest one that was repeated without a trapped carrier. Counting from the valence-band top, the first cell alone gave (0/−1) not settled; (−1/−3) at 1.42 eV. A still larger cell might move the formation energy by up to as much again, either way.", "The level (−1/−3) takes more than one electron at once (negative U), and there the charge −2 lies 0.27 eV higher with its hole self-trapped (and its self-interaction taken out). It isn't known whether the defect can turn positive.", "At a charge of −3, it has 6 O at 2.16 to 2.33 Å, where Nb had 6 O at 1.80 to 2.22 Å. At a charge of −1, it has 6 O at 2.19 to 2.34 Å, where Nb had 6 O at 1.80 to 2.22 Å, and 2 O atoms have moved 0.8 Å off their sites, and two O have formed a bond of 1.44 Å.", "The following capture's numbers are only for information, and aren't settled, since one of its two states is never stable. At a charge of −2 the defect can capture an electron from the conduction-band bottom, which frees 2.88 eV. The atoms then move, by 2.7 amu^½ Å in mass-weighted distance, and give 1.36 eV to phonons, so the emission peaks at 1.52 eV. Of that relaxation, 0.38 eV is the correction for the cell's size, mostly for the ions' polarisation beyond it. The motion and its forces are only those within the cell. By the forces that set off that motion, the phonons' mean energy is 59 meV, and so the Huang–Rhys factor is 23. That makes the band 0.67 eV wide at half its height in the cold, and 0.74 eV at 300 K. The two states' parabolas cross 0.42 eV up, which is the classical barrier to capture without light. Any error in HSE06's gap passes into these energies. This capture is at the level (−2/−3), 1.18 eV above the valence-band top and 2.88 eV below the conduction-band bottom. That isn't among the levels above, since the state at a charge of −2 misses being stable by 0.27 eV where it comes nearest. In that state the hole traps itself. 70% of its orbital is on one O, with 8% on another O nearby. The first O's bond to Nb, of 1.78 Å, lengthens by 0.20 Å, and its bond to Ca, of 2.16 Å, lengthens by 0.03 Å.", "These further numbers aren't settled. With a calculated band mass of 3.9 free-electron masses, a hydrogen-like model would bind the hole at a charge of 0 by roughly 0.054 eV.", "No charge more positive than −1 was calculated. The defect may rearrange again to take more carriers, so which of those are stable isn't known.", "These numbers aren't settled, and are only for information. With the Fermi level at the valence-band top, the formation energy came out at 6.91 eV or less at a charge of 0. A bound isn't a run's energy, but that of the next charge with a weakly bound carrier added.", "With the Fermi level at the valence-band top, the formation energy is 8.69 eV at a charge of −2. By these runs that charge is never stable.", "O₂ is taken as no richer than at 1000 K and 1 bar, and all else is at 0 K. With the Fermi level less than 0.77 eV below the conduction-band bottom its energy is below zero, so it would form until it had pushed the Fermi level back.", "In such a compound of Nb, HSE06's gap may be too wide as well as too narrow, and the levels' depths err with it. The edges' error also passes into the formation energies of charged states, and of those with a shallow or localised carrier.", "The chemical potentials rest on energies at 0 K in r²SCAN, by our DFT code, of the elements, the host and any competing phases, each relaxed within its symmetry and searched for lower magnetic states in small cells. Those phases were picked from lists of known and predicted crystals by earlier calculations and learned potentials' estimates, so one may have been missed. Unmeasured cells that seem to be only the host with a little of the guest weren't counted.", "Between the charges −1 and −3 this Ca's Bader charge changes by only 0.01 e, so the carriers that make that difference probably lie mostly on the host's atoms."], "on HSE06": ["Our DFT code then relaxed the perfect cell and three of the defect's structures in HSE06, on the same lattice. The perfect cell's atoms moved by up to 0.11 Å, which gained 1.05 eV, and the defect's structures were given the same moves beforehand. The valence-band top and the gap of 4.08 eV are HSE06's by our DFT code for the crystal's own cell, whose atoms were relaxed likewise, but on a k-mesh and with its symmetry kept. That widened the gap by 0.02 eV.", "The study in r²SCAN has these doubts. No charge more positive than −1 was calculated. The defect may rearrange again to take more carriers, so which of those are stable isn't known. The hybrid started only from its structures, so a level beside a charge of 0 isn't settled here either.", "At each structure's end our DFT code searched for a lower electronic state, with the net spin free. The atoms were held in that search, so it can miss a state that is lower only once they have moved. For the states that count it found none more than 0.03 eV lower.", "With r²SCAN, VASP also relaxed the states that are stable or nearly so in a larger supercell, of 168 atoms whose images lie 12.8 Å apart, and corrected them likewise. That changed their energies by +0.08 eV at −1, +0.06 eV at −2 and +0.15 eV at −3. HSE06 wasn't run in that cell, and its energies at those charges are given the same changes. Any other charge takes the change of the nearest one that was repeated without a trapped carrier. Where its own hole is spread and not trapped, that state takes the change of the one without it.", "As the Fermi level rises through the gap, the defect's charge seems to go from 0 to −1, then −3. (0/−1) isn't settled: at a charge of 0, its hole might trap itself in so polar a crystal, and no distortion that would trap it was calculated. (−1/−3) lies 1.44 eV above the valence-band top and 2.64 eV below the conduction-band bottom. It takes more than one electron at once, but there the charge −2 lies 0.09 eV higher, so near that a negative U isn't shown. It isn't known whether the defect can turn positive.", "Counting from the valence-band top, the study from r²SCAN's energies, in HSE06's gap of 4.06 eV on r²SCAN's structure, has (0/−1) not settled; (−1/−3) at 1.46 eV. Not all of that study's levels are settled.", "At a charge of −3, it has 6 O at 2.16 to 2.35 Å, where Nb had 6 O at 1.76 to 2.22 Å.", "The defect's own relaxation in HSE06 gained 0.18 eV at −1, 0.09 eV at −2 and 0.11 eV at −3.", "The following capture's numbers are only for information, and aren't settled, since one of its two states isn't counted as stable. At a charge of −1 the defect can capture an electron from the conduction-band bottom, which frees 2.55 eV. Its luminescence isn't settled, since with the atoms held the charge of −2 didn't stay on the defect, so these numbers are only for information. The atoms then move, by 6.1 amu^½ Å in mass-weighted distance, and give 2.83 eV to phonons, which is more than that, so it gives off no light. Of that relaxation, 0.23 eV is the correction for the cell's size, mostly for the ions' polarisation beyond it. The motion and its forces are only those within the cell. By the forces that set off that motion, the phonons' mean energy is 10 meV, and so the Huang–Rhys factor is 292. The two states' parabolas cross 0.01 eV up, which is the classical barrier to capture without light. Any error in HSE06's gap passes into these energies. This capture is at the level (−1/−2), 1.53 eV above the valence-band top and 2.55 eV below the conduction-band bottom. That isn't among the levels above, since the state at a charge of −2 misses being stable by 0.09 eV where it comes nearest. In that state, with one unpaired electron and 81% of the atoms' spin on one O, it has 6 O at 2.19 to 2.35 Å, where Nb had 6 O at 1.76 to 2.22 Å.", "In such a compound of Nb, HSE06's gap may be too wide as well as too narrow, and the levels' depths err with it."], "on DD-RSH-CAM": ["Our DFT code then relaxed the perfect cell and three of the defect's structures in DD-RSH-CAM, on the same lattice. The perfect cell's atoms moved by up to 0.15 Å, which gained 1.88 eV, and the defect's structures were given the same moves beforehand. The valence-band top and the gap of 4.82 eV are DD-RSH-CAM's by our DFT code for the crystal's own cell, whose atoms were relaxed likewise, but on a k-mesh and with its symmetry kept. That hardly changed the gap. DD-RSH-CAM's share of exact exchange falls from 100% at short range to 18% at long range, which is the inverse of the crystal's electronic permittivity, and is half way between at 0.3 Å. Where a band edge is made of d levels whose shell isn't full, DD-RSH-CAM's gap can be far too wide: by 1 to 3 eV in the monoxides from MnO to NiO (Liu et al., 2020, J. Phys.: Condens. Matter 32, 015502). In our tests it is 0.7 eV too wide in TiO₂, whose shell is empty, and in LiCoO₂, whose cobalt has no moment, it is 6.5 eV where HSE06 gives 4.2.", "The study in r²SCAN has these doubts. No charge more positive than −1 was calculated. The defect may rearrange again to take more carriers, so which of those are stable isn't known. The hybrid started only from its structures, so a level beside a charge of 0 isn't settled here either.", "At each structure's end our DFT code searched for a lower electronic state, with the net spin free. The atoms were held in that search, so it can miss a state that is lower only once they have moved. For the states that count it found none more than 0.03 eV lower.", "With r²SCAN, VASP also relaxed the states that are stable or nearly so in a larger supercell, of 168 atoms whose images lie 12.8 Å apart, and corrected them likewise. That changed their energies by +0.08 eV at −1, +0.06 eV at −2 and +0.15 eV at −3. DD-RSH-CAM wasn't run in that cell, and its energies at those charges are given the same changes. Any other charge takes the change of the nearest one that was repeated without a trapped carrier. Where its own hole is spread and not trapped, that state takes the change of the one without it.", "As the Fermi level rises through the gap, the defect's charge seems to go from 0 to −1, then −2, then −3. (0/−1) isn't settled: at a charge of 0, its hole might trap itself in so polar a crystal, and no distortion that would trap it was calculated. (−1/−2) lies 1.82 eV above the valence-band top and 3.00 eV below the conduction-band bottom. (−2/−3) lies 2.16 eV above the valence-band top and 2.66 eV below the conduction-band bottom. It isn't known whether the defect can turn positive.", "Counting from the valence-band top, the study from r²SCAN's energies, in HSE06's gap of 4.1 eV, has (0/−1) not settled; (−1/−3) at 1.46 eV. That puts (−1/−3) 2.60 eV below HSE06's conduction-band bottom. Not all of that study's levels are settled.", "The defect's own relaxation in DD-RSH-CAM gained 0.36 eV at −1, 0.15 eV at −2 and 0.17 eV at −3.", "At a charge of −2 the defect can capture an electron from the conduction-band bottom, which frees 2.66 eV. The atoms then move, by 2.9 amu^½ Å in mass-weighted distance, and give 2.02 eV to phonons, so the emission peaks at 0.64 eV. Of that relaxation, 0.41 eV is the correction for the cell's size, mostly for the ions' polarisation beyond it. The motion and its forces are only those within the cell. By the forces that set off that motion, the phonons' mean energy is 58 meV, and so the Huang–Rhys factor is 35. That makes the band 0.81 eV wide at half its height in the cold, and 0.90 eV at 300 K. The two states' parabolas cross 0.05 eV up, which is the classical barrier to capture without light. Any error in DD-RSH-CAM's gap passes into these energies. Stiff modes rule the phonons' mean energy, so the Huang–Rhys factor is a lower bound. By these energies so much of what the capture frees goes to phonons that it would hardly give light, so its peak and width are only for information. This hybrid's light, as it's calculated here, wasn't checked against measurement.", "The search can miss holes that are trapped on separate anions, and the hybrid was given a further start for them only where its notes say so, on one choice of atoms. So a state with several holes may lie lower than any here, by some tenths of an eV or more, which would move or add levels on the valence band's side."]}, "run_times": ["HSE06 single point, with a search for lower states, in our DFT code, 2 runs (70 atoms): 276 to 1,225 s each on 8 vCPUs (AMD EPYC, Intel Xeon).", "HSE06 relaxation, with a search for lower states, in our DFT code, 4 runs (70 atoms): 216 to 1,020 s each on 8 vCPUs (AMD EPYC, Intel Xeon).", "HSE06 band edges of the host in our DFT code (14 atoms): 23 s on 16 vCPUs (AMD EPYC).", "HSE06 relaxation of the host's own cell in our DFT code (14 atoms): 71 s on 8 vCPUs (AMD EPYC).", "HSE06 band edges of the host in our DFT code (14 atoms): 105 s on 8 vCPUs (Intel Xeon).", "DD-RSH-CAM single point, with a search for lower states, in our DFT code, 2 runs (70 atoms): 312 to 458 s each on 8 vCPUs (AMD EPYC, Intel Xeon).", "DD-RSH-CAM relaxation, with a search for lower states, in our DFT code, 4 runs (70 atoms): 336 to 4,346 s each on 8 vCPUs (AMD EPYC, Intel Xeon).", "DD-RSH-CAM band edges of the host in our DFT code (14 atoms): 26 s on 16 vCPUs (AMD EPYC).", "DD-RSH-CAM relaxation of the host's own cell in our DFT code (14 atoms): 243 s on 8 vCPUs (Intel Xeon).", "DD-RSH-CAM band edges of the host in our DFT code (14 atoms): 176 s on 8 vCPUs (Intel Xeon).", "HSE06 single point of a reference in our DFT code, 2 runs (1 atoms): 13 to 20 s each on 8 vCPUs (AMD EPYC).", "r²SCAN single point, with a search for lower states, in our DFT code, 3 runs (70 atoms): 35 to 86 s each on 8 vCPUs (AMD EPYC, Intel Xeon).", "r²SCAN single point of a reference in our DFT code, 2 runs (1 atoms): 3 to 5 s each on 8 vCPUs (AMD EPYC)."]}